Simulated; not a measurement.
{"formula": "ErPdSb", "space_group": "F-43m", "property": "relaxed structure and ground state", "method": {"name": "r²SCAN", "program": "VASP 6.6.1", "in_general": "The crystal is relaxed with density functional theory in VASP, a plane-wave PAW code, using r²SCAN, a meta-GGA functional, with spin. DFT starts from a learned potential's guess (PET-MAD or PET-OMat) where that lies near the starting structure, and from the starting structure too where the guess goes far. A few collinear magnetic orders are tried wherever a moment survives, and the relaxation keeps the starting symmetry unless such an order lowers it. All this is at 0 K, for perfectly ordered crystals, without zero-point energy, spin–orbit coupling, a Hubbard U or long-range dispersion forces. VASP gives the energies, forces and stresses, and our own optimiser moves the atoms and the cell, with the stress corrected for the finite cutoff.", "caveats": ["Holding 4f in the core leaves false steps in formation energy. Beyond La's own error against measurement, our sesquioxides in plain r²SCAN are bound too weakly by 0.4 eV for each Pr, 0.2 for Nd and 0.1 for Sm, Gd or Lu, and too strongly by 0.1 for Tb to Er and 0.25 for Tm.", "The steps are smaller in halides and alloys. The energy above competing phases mostly cancels these steps. A frozen 4f shell overstates the lanthanides' contraction. In our r²SCAN tests against measured cells, insulators' volumes were typically 2% too large with Pr or Nd and 1 to 2% too small with Dy to Tm, against 0.5% too large with Y, La or Lu.", "Our PAW files hold the 4f electrons of Er in the core, as those of a trivalent ion, so its 4f moments and levels are left out unless a method treats that shell by name."]}, "notes": ["Er is calculated as trivalent, with its 4f electrons held in the core, so their moment and levels are left out.", "Holding 4f in the core leaves false steps in formation energy. Beyond La's own error against measurement, our sesquioxides in plain r²SCAN are bound too weakly by 0.4 eV for each Pr, 0.2 for Nd and 0.1 for Sm, Gd or Lu, and too strongly by 0.1 for Tb to Er and 0.25 for Tm. The steps are smaller in halides and alloys. The energy above competing phases mostly cancels these steps. A frozen 4f shell overstates the lanthanides' contraction. In our r²SCAN tests against measured cells, insulators' volumes were typically 2% too large with Pr or Nd and 1 to 2% too small with Dy to Tm, against 0.5% too large with Y, La or Lu."], "values": {"volume_Å3_per_atom": 23.09, "density_g_per_cm3": 9.48, "band_gap_eV": 0.28, "least_direct_gap_eV": 1.08, "magnetic_order_without_4f_moments": "none"}, "structure": {"cell": {"a": 6.52}, "sites": [["Er", "4a", 0, 0, 0], ["Pd", "4c", 0.25, 0.25, 0.25], ["Sb", "4b", 0.5, 0.5, 0.5]], "relaxed_in": "r²SCAN", "starting_structure": "a calculated one from the Materials Project", "before_relaxation": {"space_group": "F-43m", "cell": {"a": 6.524}, "sites": [["Er", "4a", 0, 0, 0], ["Pd", "4c", 0.25, 0.25, 0.25], ["Sb", "4b", 0.5, 0.5, 0.5]]}}, "notes_on_the_results": {"notes": ["Relaxed ErPdSb: space group F-43m, 3 atoms in the primitive cell, 23.09 Å³ per atom, 9.48 g/cm³", "Neighbours: Er has 4 Pd at 2.82 Å and 6 Sb at 3.26 Å. Pd has 4 Sb at 2.82 Å and 4 Er at 2.82 Å. Sb has 4 Pd at 2.82 Å and 6 Er at 3.26 Å.", "Formation energy: −1.245 eV per atom, from hcp Er (space group P6_3/mmc), fcc Pd (space group Fm-3m, ferromagnetic in r²SCAN, unlike the real metal; the moments lower it by about 10 meV per atom) and rhombohedral Sb (space group R-3m).", "Magnetism: no moments survive from a start with parallel spins. Er's 4f moment is left out, since its 4f electrons are held in the core.", "Band gap (r²SCAN): 0.28 eV, indirect, from Γ to X. The least direct gap is 1.08 eV, at a point near k = (0.08, 0.03, 0). Here k is in the reciprocal axes of the conventional cell."]}, "run_times": {"this_calculation": ["VASP, r²SCAN single point, 3 runs (3 atoms): from 32 s (4×4×4 k-mesh, spin-polarised, light settings) to 44 s (8×8×8 k-mesh) on 4 vCPUs (AMD EPYC), summing to 1.9 min.", "The learned potential PET-OMat, finite-difference Hessian to precondition DFT's relaxation (3 atoms): 15 s on 4 vCPUs (AMD EPYC).", "VASP, r²SCAN relaxation (3 atoms, 5×5×5 k-mesh, 2 steps): 48 s on 4 vCPUs (AMD EPYC).", "VASP, r²SCAN single point with band energies (3 atoms, 7×7×7 k-mesh, bands at 135 k-points): 2.4 min on 4 vCPUs (AMD EPYC).", "Together these used 21 vCPU-minutes."]}}